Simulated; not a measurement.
{"formula": "MgV8O20", "space_group": "Pm", "property": "phonon spectrum", "method": {"name": "harmonic phonons by finite displacements in r²SCAN+U+rVV10", "program": "The DFT code for the forces and phonopy 4.13 for the interpolation, with our own scripts for the force constants and sums", "known_error": "In our tests on crystals that r²SCAN makes magnetic metals, the highest optical frequency at Γ, without any longitudinal shift, was typically 4% from the measured one and at worst 19% (12 crystals), but it gave a stable ferromagnet (hcp Co) a large imaginary mode in two programs."}, "notes": ["The force constants are from frozen waves at 8 distinct wavevectors, on a superlattice that is at least 7 Å across. The softest waves were calculated again with more k-points.", "The electrons are smeared by 0.15 eV, which weakens any anomaly that comes from the Fermi surface.", "The sums over the modes are given whether or not the crystal survives to each temperature, and leave out anharmonicity, thermal expansion, the electrons' part and the spins' part.", "The k-points can move a metal's low modes far: in our tests a denser mesh raised one by half in one metal, and made a large imaginary one real in another.", "The spectrum is that of this magnetic state, and weak moments that the real metal lacks could hide an instability.", "An instability that the Fermi surface causes between the calculated wavevectors could be missed, as could a weak one to a uniform strain.", "The Debye temperature is that of a Debye spectrum with the same mean frequency, and can lie far from the usual one, which rests on the sound waves.", "The dispersion's lines are in the reciprocal axes of the conventional cell, and run from Γ up to the wave that doubles the primitive cell. A point with * is interpolated, which is least sure for the lowest branches, and can make a real mode imaginary. On a superlattice under 10 Å across, a low mode with * can be off by half or more, as one was in our test of HfVGe.", "Wavevectors q are in the reciprocal axes of the conventional cell.", "The remaining notes are on the crystal's structure and ground state.", "r²SCAN+U+rVV10 can choose the wrong magnetic order, or give one to a crystal that really has none.", "A U can give moments to a compound with one d electron that really has none, as it does the metal SrVO₃, and VO₂, whose ions really pair."], "caution": "Some of these results are doubtful; see the notes after them.", "values": {"has_imaginary_modes": false, "highest_frequency_cm-1": 1088, "optical_frequencies_at_gamma_cm-1": [53, 70, 81, 82, 85, 90, 94, 104, 105, 115, 127, 135, 140, 150, 161, 164, 165, 172, 189, 198, 203, 210, 216, 224, 244, 245, 249, 259, 263, 266, 266, 274, 275, 276, 279, 281, 283, 289, 297, 302, 325, 335, 338, 342, 355, 367, 387, 393, 396, 405, 417, 424, 446, 470, 492, 497, 505, 527, 528, 532, 544, 548, 558, 559, 586, 600, 623, 632, 678, 682, 699, 718, 728, 730, 732, 801, 877, 988, 1033, 1054, 1063, 1074, 1079, 1088], "frequencies_at_zone_boundary_cm-1": {"q = (0, 0, 1/2)": [34, 46, 47, 49, 55, 65, 81, 89, 90, 95, 97, 107, 109, 126, 138, 144, 149, 160, 162, 169, 171, 190, 198, 200, 209, 211, 228, 245, 246, 248, 248, 261, 265, 270, 274, 276, 276, 279, 282, 284, 294, 298, 303, 320, 334, 339, 343, 356, 366, 391, 393, 396, 401, 417, 426, 445, 470, 491, 497, 505, 528, 528, 533, 544, 547, 558, 559, 587, 595, 624, 632, 678, 684, 697, 718, 728, 732, 733, 797, 879, 989, 1034, 1054, 1068, 1074, 1080, 1083], "q = (1/2, 0, 0)": [36, 47, 51, 54, 64, 68, 79, 85, 86, 90, 96, 103, 117, 139, 140, 142, 147, 162, 164, 165, 172, 179, 194, 202, 208, 212, 226, 239, 241, 246, 249, 257, 264, 267, 267, 275, 276, 281, 282, 286, 290, 304, 308, 324, 333, 337, 342, 353, 366, 372, 384, 390, 400, 417, 436, 460, 474, 498, 505, 522, 527, 528, 534, 538, 551, 558, 559, 580, 595, 620, 631, 678, 682, 695, 718, 728, 732, 746, 801, 881, 989, 1032, 1052, 1061, 1077, 1079, 1086], "q = (1/2, 0, 1/2)": [45, 56, 61, 67, 70, 72, 76, 77, 81, 88, 91, 105, 118, 131, 140, 142, 145, 162, 163, 171, 171, 179, 192, 200, 206, 212, 230, 237, 242, 243, 249, 257, 264, 265, 269, 275, 277, 281, 283, 286, 286, 303, 306, 324, 333, 342, 342, 350, 367, 372, 387, 395, 401, 413, 434, 454, 475, 498, 505, 524, 526, 528, 536, 537, 550, 557, 559, 583, 590, 621, 629, 678, 684, 695, 718, 728, 732, 743, 801, 882, 991, 1033, 1053, 1067, 1076, 1081, 1082], "q = (1/2, 1/2, 0)": [79, 97, 97, 107, 116, 119, 122, 122, 123, 134, 140, 150, 153, 158, 165, 169, 176, 183, 193, 202, 202, 206, 213, 222, 226, 232, 236, 239, 249, 254, 286, 294, 294, 310, 320, 320, 327, 332, 342, 347, 350, 353, 354, 366, 369, 377, 402, 412, 425, 426, 427, 434, 440, 444, 449, 453, 473, 477, 477, 502, 506, 508, 521, 521, 523, 563, 564, 614, 622, 625, 651, 661, 679, 741, 764, 779, 782, 829, 835, 863, 973, 1028, 1042, 1049, 1061, 1064, 1066], "q = (0, 1/2, 0)": [80, 93, 100, 103, 118, 119, 121, 124, 126, 131, 143, 144, 147, 161, 176, 179, 180, 182, 190, 200, 201, 205, 213, 221, 224, 227, 234, 240, 252, 255, 275, 285, 298, 309, 321, 326, 333, 340, 341, 345, 347, 351, 358, 366, 368, 378, 398, 410, 425, 428, 428, 433, 441, 442, 453, 463, 471, 481, 486, 486, 499, 504, 519, 526, 531, 558, 561, 616, 620, 626, 652, 662, 679, 741, 762, 782, 783, 824, 837, 863, 973, 1028, 1042, 1049, 1061, 1064, 1066], "q = (1/2, 1/2, 1/2)": [83, 100, 101, 104, 112, 115, 115, 121, 126, 131, 136, 142, 157, 160, 165, 167, 177, 186, 194, 204, 206, 210, 214, 219, 220, 233, 240, 248, 249, 252, 289, 293, 294, 310, 315, 318, 325, 333, 338, 347, 349, 350, 356, 366, 368, 377, 402, 415, 426, 426, 428, 433, 440, 444, 450, 454, 474, 476, 477, 502, 505, 508, 520, 521, 523, 563, 564, 614, 622, 625, 650, 662, 679, 741, 763, 779, 782, 829, 834, 863, 973, 1029, 1042, 1049, 1061, 1064, 1066], "q = (0, 1/2, 1/2)": [83, 99, 99, 104, 111, 116, 116, 120, 122, 134, 138, 149, 152, 161, 168, 175, 183, 186, 189, 202, 204, 207, 216, 220, 222, 226, 242, 243, 252, 254, 279, 284, 296, 308, 318, 325, 330, 337, 343, 346, 348, 353, 356, 365, 366, 378, 398, 412, 426, 428, 428, 433, 441, 442, 455, 464, 470, 481, 483, 488, 498, 505, 520, 525, 531, 559, 561, 616, 620, 626, 652, 662, 679, 741, 762, 782, 783, 825, 836, 863, 973, 1028, 1042, 1049, 1061, 1064, 1066]}, "dispersion_cm-1": {"(ζ, 0, 0)": {"ζ = 0": [0, 0, 0, 53, 70, 81, 82, 85, 90, 94, 104, 105, 115, 127, 135, 140, 150, 161, 164, 165, 172, 189, 198, 203, 210, 216, 224, 244, 245, 249, 259, 263, 265, 266, 274, 275, 276, 279, 281, 283, 289, 297, 302, 325, 335, 338, 342, 355, 367, 387, 393, 396, 405, 417, 424, 446, 471, 492, 497, 505, 527, 528, 532, 544, 548, 558, 559, 586, 600, 623, 632, 678, 682, 699, 718, 728, 730, 732, 801, 877, 988, 1033, 1054, 1063, 1074, 1079, 1088], "ζ = 1/4*": [22, 30, 45, 54, 68, 73, 78, 78, 89, 95, 101, 105, 112, 129, 140, 144, 149, 161, 164, 165, 171, 185, 196, 202, 211, 212, 224, 242, 246, 247, 251, 261, 264, 266, 271, 275, 275, 280, 281, 285, 293, 303, 304, 321, 334, 338, 342, 353, 368, 376, 388, 394, 407, 413, 428, 454, 472, 498, 505, 510, 526, 528, 533, 542, 548, 558, 559, 584, 598, 621, 631, 678, 682, 696, 718, 728, 732, 738, 801, 879, 989, 1032, 1053, 1062, 1076, 1079, 1088], "ζ = 1/2": [36, 47, 51, 54, 64, 68, 79, 85, 86, 90, 96, 103, 117, 139, 140, 142, 147, 162, 164, 165, 172, 179, 194, 202, 208, 212, 226, 239, 241, 246, 249, 257, 264, 267, 267, 275, 276, 281, 282, 286, 290, 304, 308, 324, 333, 337, 342, 353, 366, 372, 384, 390, 400, 417, 436, 460, 474, 498, 505, 522, 527, 528, 534, 538, 551, 558, 559, 580, 595, 620, 631, 678, 682, 695, 718, 728, 732, 746, 801, 881, 989, 1032, 1052, 1061, 1077, 1079, 1086]}, "(0, ζ, 0)": {"ζ = 0": [0, 0, 0, 53, 70, 81, 82, 85, 90, 94, 104, 105, 115, 127, 135, 140, 150, 161, 164, 165, 172, 189, 198, 203, 210, 216, 224, 244, 245, 249, 259, 263, 265, 266, 274, 275, 276, 279, 281, 283, 289, 297, 302, 325, 335, 338, 342, 355, 367, 387, 393, 396, 405, 417, 424, 446, 471, 492, 497, 505, 527, 528, 532, 544, 548, 558, 559, 586, 600, 623, 632, 678, 682, 699, 718, 728, 730, 732, 801, 877, 988, 1033, 1054, 1063, 1074, 1079, 1088], "ζ = 1/4*": [64, 66, 73, 83, 91, 96, 104, 111, 117, 120, 130, 139, 149, 157, 164, 175, 180, 187, 193, 197, 202, 205, 216, 218, 220, 227, 235, 245, 251, 256, 262, 269, 278, 292, 298, 306, 314, 315, 319, 323, 339, 340, 345, 352, 361, 369, 375, 377, 386, 391, 396, 402, 411, 421, 425, 435, 465, 478, 480, 491, 500, 502, 518, 544, 554, 593, 594, 616, 624, 636, 640, 651, 670, 683, 705, 753, 759, 793, 817, 870, 980, 1030, 1048, 1056, 1068, 1070, 1078], "ζ = 1/2": [80, 93, 100, 103, 118, 119, 121, 124, 126, 131, 143, 144, 147, 161, 176, 179, 180, 182, 190, 200, 201, 205, 213, 221, 224, 227, 234, 240, 252, 255, 275, 285, 298, 309, 321, 326, 333, 340, 341, 345, 347, 351, 358, 366, 368, 378, 398, 410, 425, 428, 428, 433, 441, 442, 453, 463, 471, 481, 486, 486, 499, 504, 519, 526, 531, 558, 561, 616, 620, 626, 652, 662, 679, 741, 762, 782, 783, 824, 837, 863, 973, 1028, 1042, 1049, 1061, 1064, 1066]}, "(0, 0, ζ)": {"ζ = 0": [0, 0, 0, 53, 70, 81, 82, 85, 90, 94, 104, 105, 115, 127, 135, 140, 150, 161, 164, 165, 172, 189, 198, 203, 210, 216, 224, 244, 245, 249, 259, 263, 265, 266, 274, 275, 276, 279, 281, 283, 289, 297, 302, 325, 335, 338, 342, 355, 367, 387, 393, 396, 405, 417, 424, 446, 471, 492, 497, 505, 527, 528, 532, 544, 548, 558, 559, 586, 600, 623, 632, 678, 682, 699, 718, 728, 730, 732, 801, 877, 988, 1033, 1054, 1063, 1074, 1079, 1088], "ζ = 1/4*": [21, 25, 33, 53, 64, 73, 82, 84, 90, 98, 101, 106, 111, 129, 138, 139, 149, 162, 162, 168, 170, 189, 198, 201, 211, 212, 227, 244, 245, 249, 254, 262, 265, 268, 274, 275, 275, 279, 281, 284, 291, 297, 303, 323, 334, 338, 343, 356, 366, 389, 393, 396, 403, 417, 425, 446, 470, 491, 497, 505, 527, 528, 532, 544, 547, 558, 559, 587, 598, 624, 632, 678, 683, 698, 718, 728, 731, 732, 799, 878, 988, 1033, 1054, 1065, 1074, 1079, 1086], "ζ = 1/2": [34, 46, 47, 49, 55, 65, 81, 89, 90, 95, 97, 107, 109, 126, 138, 144, 149, 160, 162, 169, 171, 190, 198, 200, 209, 211, 228, 245, 246, 248, 248, 261, 265, 270, 274, 276, 276, 279, 282, 284, 294, 298, 303, 320, 334, 339, 343, 356, 366, 391, 393, 396, 401, 417, 426, 445, 470, 491, 497, 505, 528, 528, 533, 544, 547, 558, 559, 587, 595, 624, 632, 678, 684, 697, 718, 728, 732, 733, 797, 879, 989, 1034, 1054, 1068, 1074, 1080, 1083]}}, "density_of_states": {"bin_width_cm-1": 100, "percent_of_modes": [7, 17, 18, 16, 12, 9, 7, 5, 3, 1, 7]}, "mean_frequency_cm-1": 415, "mean_frequency_by_element_cm-1": {"Mg": 265, "V": 363, "O": 444}, "debye_temperature_of_the_mean_frequency_K": 797, "widest_gap_cm-1": 91, "branch_groups": [{"branches": 79, "range_cm-1": [0, 837], "kinetic_energy_percent": {"O": 68, "V": 28}}, {"branches": 1, "range_cm-1": [863, 882], "kinetic_energy_percent": {"O": 76, "V": 23}}, {"branches": 1, "range_cm-1": [973, 991], "kinetic_energy_percent": {"O": 79, "V": 21}}, {"branches": 1, "range_cm-1": [1028, 1034], "kinetic_energy_percent": {"O": 75, "V": 25}}, {"branches": 5, "range_cm-1": [1042, 1088], "kinetic_energy_percent": {"O": 75, "V": 25}}], "zero_point_energy_meV_per_atom": 77.2, "vibrational_free_energy_meV_per_atom": {"50 K": 77, "100 K": 76, "200 K": 67, "298 K": 52, "600 K": -28, "1000 K": -189}, "vibrational_entropy_J_per_K_mol_atoms": {"50 K": 1.2, "100 K": 4.4, "200 K": 11.7, "298 K": 18.0, "600 K": 32.3, "1000 K": 44.2}, "isochoric_heat_capacity_J_per_K_mol_atoms": {"50 K": 2.6, "100 K": 7.1, "200 K": 14.0, "298 K": 17.8, "600 K": 22.4, "1000 K": 23.9}, "isochoric_specific_heat_at_298_K_J_per_g_K": 0.688, "mean_on_site_force_constant_N_per_m": {"Mg": 121, "V": 602, "O": 257}, "rms_displacement_along_one_axis_at_298_K_Å": {"Mg": 0.102, "V": 0.086, "O": 0.112}, "rms_displacement_along_one_axis_at_0_K_Å": {"Mg": 0.057, "V": 0.041, "O": 0.063}, "rms_displacement_by_axis_at_298_K_Å": {"Mg": {"a": 0.107, "b": 0.104, "c": 0.094}, "V": {"a": 0.082, "b": 0.069, "c": 0.102}, "O": {"a": 0.111, "b": 0.104, "c": 0.121}}}, "structure": {"cell": {"a": 9.811, "b": 3.564, "c": 10.162, "beta": 89.81}, "sites": [["Mg", "1a", -0.0003, 0, 0.0032], ["V", "1a", 0.0807, 0, 0.3972], ["V", "1a", 0.272, 0, 0.7559], ["V", "1a", 0.5815, 0, 0.6663], ["V", "1a", 0.7776, 0, 0.2873], ["V", "1b", 0.0189, 0.5, 0.7592], ["V", "1b", 0.2131, 0.5, 0.1915], ["V", "1b", 0.5223, 0.5, 0.2603], ["V", "1b", 0.7178, 0.5, 0.8741], ["O", "1a", 0.0733, 0, 0.8171], ["O", "1a", 0.1445, 0, 0.5403], ["O", "1a", 0.2166, 0, 0.2552], ["O", "1a", 0.3526, 0, 0.8894], ["O", "1a", 0.4058, 0, 0.6348], ["O", "1a", 0.5857, 0, 0.2395], ["O", "1a", 0.6537, 0, 0.5278], ["O", "1a", 0.716, 0, 0.8148], ["O", "1a", 0.872, 0, 0.1551], ["O", "1a", 0.9005, 0, 0.4138], ["O", "1b", 0.0867, 0.5, 0.3418], ["O", "1b", 0.1113, 0.5, 0.0584], ["O", "1b", 0.2198, 0.5, 0.7297], ["O", "1b", 0.3925, 0.5, 0.1448], ["O", "1b", 0.441, 0.5, 0.3945], ["O", "1b", 0.5867, 0.5, 0.7277], ["O", "1b", 0.6436, 0.5, 0.0118], ["O", "1b", 0.7287, 0.5, 0.3062], ["O", "1b", 0.8964, 0.5, 0.9117], ["O", "1b", 0.9158, 0.5, 0.6401]], "relaxed_in": "r²SCAN+U+rVV10 (U = 1 eV on V)", "starting_structure": "a calculated one from the Materials Project"}, "ground_state": {"method": "r²SCAN+U+rVV10", "program": "dft", "energy_above_hull_meV_per_atom": 50, "magnetic_order": "ferromagnetic", "kind_of_order_is_decided_in_this_method": false}, "notes_on_the_results": {"notes": ["The zone's boundary is listed only where a wave doubles the cell. The softest mode there has 54% of its kinetic energy on V and 44% on O. O moves furthest.", "The displacements are rough, since they rest on long waves that slide layers, chains or molecules past one another.", "It's calculated as a metal, without LO–TO splitting, so if the real crystal has a gap, the top of each band of modes may be too low.", "The forces are those of its calculated ferromagnetic order at 0 K.", "The remaining notes are on the crystal's structure and ground state.", "The magnetic order is undecided, since the lowest states are too close to rank with confidence.", "The ground state's Fermi level lies about 0.6 eV above a gap of about 1.5 eV, with 2 electrons between them for every 29 atoms.", "The crystal comes out as a metal with its U, which suits insulators: a U favours moments, and an order of charges or orbitals that would open a gap can be missed."]}, "run_times": {"this_property": ["r²SCAN+U+rVV10 single point, 561 runs (spin-polarised): from 45 s (29 atoms, 128 k-points) to 18 min (58 atoms, 160 k-points) on 16 vCPUs, summing to 46 h.", "r²SCAN+U+rVV10 single point, 23 runs (58 atoms, 160 k-points, spin-polarised): 2.6 to 12 min each on 32 vCPUs, summing to 2.5 h.", "phonopy, phonon spectrum and thermal properties from given force constants (29 atoms): 4 s on 4 vCPUs (Intel Xeon).", "phonopy, phonon density of states from given force constants (29 atoms): 2 s on 4 vCPUs (Intel Xeon).", "phonopy, phonon dispersion from given force constants (29 atoms): 2 s on 4 vCPUs (Intel Xeon).", "Together these used 809 vCPU-hours."]}}